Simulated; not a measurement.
{"formula": "Sr4TeS3", "space_group": "R-3m", "property": "band gap", "method": {"name": "HSE06, without phonons or spin–orbit coupling, but for the values that name the coupling", "program": "dft", "known_error": "In our tests on 150 semiconductors to which it gave 1 to 4 eV, HSE06 missed the measured gap by 0.3 eV on average, and was up to about 1 eV too narrow in ionic ones."}, "notes": ["The change that spin–orbit coupling makes to the gap is from HSE06 made self-consistent with it.", "In our tests on 16 gaps under 4 eV, HSE06 with the coupling was 0.2 eV narrower than measured on average, and it can be 1 eV narrower in an ionic crystal.", "Coordinates of k are in the reciprocal axes of the conventional cell."], "structure": {"cell": {"a": 4.357, "c": 42.986}, "sites": [["Sr", "6c", 0, 0, 0.127], ["Sr", "6c", 0, 0, 0.3812], ["Te", "3a", 0, 0, 0], ["S", "3b", 0, 0, 0.5], ["S", "6c", 0, 0, 0.2459]], "relaxed_in": "r²SCAN+rVV10", "starting_structure": "a calculated one from the Alexandria database"}, "values": {"band_gap_eV": 2.25, "gap_type": "indirect", "valence_top_at": "Γ", "conduction_bottom_at": "zone-boundary point k = (0, 0.5, 1)", "least_direct_gap_eV": 2.9, "least_direct_gap_at": "zone-boundary point k = (0, 0.5, 1)", "band_gap_with_spin_orbit_eV": 1.98, "least_direct_gap_with_spin_orbit_eV": 2.84}, "ground_state": {"method": "r²SCAN+rVV10", "program": "dft", "energy_above_hull_meV_per_atom": 31, "band_gap_eV": 1.8, "band_gap_with_spin_orbit_eV": 1.56, "magnetic_order": "none"}, "run_times": {"this_property": ["HSE06 single point with band energies (8 atoms, 49 k-points, bands at 3 k-points): 17 s on 16 vCPUs (AMD EPYC).", "HSE06 single point (8 atoms, 16 k-points): 9 s on 16 vCPUs (AMD EPYC).", "HSE06+SOC single point (8 atoms, 16 k-points): 25 s on 16 vCPUs (AMD EPYC).", "Together these used 14 vCPU-minutes."]}}